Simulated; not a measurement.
{"formula": "Sr4RhGa3", "space_group": "Pmm2", "property": "electric field gradients and quadrupole couplings", "method": {"name": "r²SCAN", "program": "dft", "known_error": "In our tests on 74 crystals, 83 quadrupole couplings of various elements lay typically 10% from the measured ones, and within 25% four times in five, though small ones can be far off."}, "notes": ["The gradients are for atoms at rest. Vzz is the tensor's principal value of largest size. A coupling is the size of eQVzz/h, for the isotope's tabulated quadrupole moment Q (Stone, IAEA, INDC(NDS)-0833, 2021). A site's number counts its element's sites in the structure's order."], "caution": "Some of these results are doubtful; see the notes after them.", "values": {"sites": {"Sr1": {"Vzz_1e21_V_per_m2": -0.77, "asymmetry": 0.16, "isotope": "87Sr", "quadrupole_coupling_size_MHz": 5.69, "highest_NQR_line_MHz": 0.946}, "Sr2": {"Vzz_1e21_V_per_m2": -3.33, "asymmetry": 0.92, "isotope": "87Sr", "quadrupole_coupling_size_MHz": 24.5, "highest_NQR_line_MHz": 3.8}, "Sr3": {"Vzz_1e21_V_per_m2": 1.13, "asymmetry": 0.06, "isotope": "87Sr", "quadrupole_coupling_size_MHz": 8.34, "highest_NQR_line_MHz": 1.39}, "Sr4": {"Vzz_1e21_V_per_m2": -4.48, "asymmetry": 0.6, "isotope": "87Sr", "quadrupole_coupling_size_MHz": 33.0, "highest_NQR_line_MHz": 5.34}, "Rh": {"Vzz_1e21_V_per_m2": 4.77, "asymmetry": 0.43}, "Ga1": {"Vzz_1e21_V_per_m2": -3.63, "asymmetry": 0.0, "Vzz_axis": "along a", "isotope": "69Ga", "quadrupole_coupling_size_MHz": 15.0, "highest_NQR_line_MHz": 7.49}, "Ga2": {"Vzz_1e21_V_per_m2": 9.25, "asymmetry": 0.41, "Vzz_axis": "along b", "isotope": "69Ga", "quadrupole_coupling_size_MHz": 38.2, "highest_NQR_line_MHz": 19.6}, "Ga3": {"Vzz_1e21_V_per_m2": -3.11, "asymmetry": 0.16, "Vzz_axis": "along a", "isotope": "69Ga", "quadrupole_coupling_size_MHz": 12.9, "highest_NQR_line_MHz": 6.46}}}, "structure": {"cell": {"a": 4.377, "b": 4.704, "c": 11.595}, "sites": [["Sr", "1a", 0, 0, 0], ["Sr", "1b", 0, 0.5, 0.4808], ["Sr", "1c", 0.5, 0, 0.7077], ["Sr", "1d", 0.5, 0.5, 0.2061], ["Rh", "1a", 0, 0, 0.2998], ["Ga", "1b", 0, 0.5, 0.7923], ["Ga", "1c", 0.5, 0, 0.3984], ["Ga", "1d", 0.5, 0.5, 0.9102]], "relaxed_in": "r²SCAN", "starting_structure": "a calculated one from the Alexandria database"}, "ground_state": {"method": "r²SCAN", "program": "dft", "energy_above_hull_meV_per_atom": 43, "magnetic_order": "none"}, "notes_on_the_results": {"notes": ["By Löwdin's projections, Ga1's p orbital along the axis of Vzz holds 0.75 electrons, and the two across it 0.81 each on average; Ga2's p orbital along the axis of Vzz holds 0.68 electrons, and the two across it 0.82 each on average; Ga3's p orbital along the axis of Vzz holds 0.75 electrons, and the two across it 0.82 each on average. These counts move charge from anions to cations, so they compare only between sites with like neighbours, and to about 0.03 electron. In our tests an imbalance of under 0.2 electron followed the gradient poorly.", "At Sr1, Sr2, Sr3, Sr4 and Rh, a coarser mesh of k-points may change the gradient by up to a quarter, or by 0.04 × 10²¹ V/m² where it is small.", "Where the asymmetry is near 1, Vzz's sign and axis say little."]}, "run_times": {"this_property": ["r²SCAN single point with electric field gradients, 2 runs (8 atoms): 19 s (792 k-points) and 28 s (1,560 k-points) on 16 vCPUs (AMD EPYC).", "r²SCAN single point (8 atoms, 384 k-points): 53 s on 4 vCPUs (AMD EPYC).", "Together these used 16 vCPU-minutes."]}}